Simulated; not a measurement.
{"formula": "MgV2O2F6", "space_group": "P1", "property": "band gap", "method": {"name": "HSE06, without phonons or spin–orbit coupling", "program": "dft", "known_error": "In our tests on seven magnetic oxides of Ti or V, HSE06's gap was 0.9 to 2.2 eV wider than the measured one."}, "notes": ["The least direct gap is taken within one spin.", "HSE06's band edges were sought on its k-mesh, at points where the ground state's bands lie at or near their edges, and where its own levels pointed to a narrower gap. So a place that symmetry doesn't fix is usually taken from those bands, and is only rough.", "Excitations within a partly filled d shell can absorb light far below this gap.", "Coordinates of k are in the reciprocal axes of the conventional cell.", "The remaining notes are on the crystal's structure and ground state.", "r²SCAN+U can choose the wrong magnetic order, or give one to a crystal that really has none.", "A U can give moments to a compound with one d electron that really has none, as it does the metal SrVO₃, and VO₂, whose ions really pair."], "caution": "The crystal's structure or ground state is in some doubt; see the notes after the results.", "structure": {"cell": {"a": 5.209, "b": 5.329, "c": 5.935, "alpha": 64.81, "beta": 88.24, "gamma": 87.64}, "sites": [["Mg", "1a", 0, 0, 0], ["V", "1a", 0.3053, 0.0423, 0.4454], ["V", "1a", 0.7889, 0.498, 0.435], ["O", "1a", 0.5473, 0.2232, 0.4561], ["O", "1a", 1.043, 0.3281, 0.3895], ["F", "1a", -0.0245, 0.8328, 0.3881], ["F", "1a", 0.1847, 0.8766, 0.7798], ["F", "1a", 0.3009, 0.1269, 0.1005], ["F", "1a", 0.4818, 0.6966, 0.5032], ["F", "1a", 0.7285, 0.731, 0.0929], ["F", "1a", 0.8267, 0.3346, 0.7902]], "relaxed_in": "r²SCAN+U (U = 1 eV on V)", "starting_structure": "a calculated one from the Materials Project"}, "values": {"band_gap_eV": 2.74, "gap_type": "indirect", "valence_top_at": "zone-boundary point k = (0, 0.5, 0)", "conduction_bottom_at": "near k = (0, 0.14, 0.5)", "least_direct_gap_eV": 2.8, "least_direct_gap_at": "near k = (0.02, −0.21, 0.3)", "sizes_of_the_largest_moments_within_atomic_spheres_μB": {"V": 0.76, "O": 0.11}}, "ground_state": {"method": "r²SCAN+U", "program": "dft", "energy_above_hull_meV_per_atom": 73, "band_gap_eV": 1.1, "magnetic_order": "ferromagnetic", "kind_of_order_is_decided_in_this_method": false}, "notes_on_the_results": {"notes": ["Both edges belong to the majority spin.", "The remaining notes are on the crystal's structure and ground state.", "The crystal's relaxation moved far from the starting structure.", "Another structure of this formula, one from the Materials Project in space group P1 too but with its atoms arranged differently, lies 11 meV per atom below the crystal.", "The magnetic order is undecided, since the lowest states are too close to rank with confidence."]}, "run_times": {"this_property": ["HSE06 single point with band energies (11 atoms, 48 k-points, bands at 8 k-points, spin-polarised): 50 s on 16 vCPUs (AMD EPYC)."]}}